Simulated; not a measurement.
{"formula": "Li3Pa2TiSe6", "space_group": "C2/m", "property": "altermagnetism and spin splitting", "method": {"name": "r²SCAN", "program": "dft", "known_error": "Its classing of a given order agreed with a second analysis for all 137 antiferromagnets in our tests, so it is as sure as the calculated order and structure."}, "notes": ["These values belong to the calculated collinear order, which may well not be the real one, and another order would have others.", "The values leave out spin–orbit coupling.", "The remaining notes are on the crystal's structure and ground state.", "Few compounds of Pa have been made, so a missing competing phase is likelier than usual.", "A partly filled 5f shell has several states in r²SCAN, and a calculation can end in one that is up to 0.1 eV per atom above the lowest, with another gap and another ranking of the magnetic orders.", "The moments on protactinium are the spins alone, without the orbital moment, which opposes the spin and is usually as large or larger. The real moments on protactinium, and their order, may be quite different, or they may vanish.", "r²SCAN puts the filled 5f levels of protactinium too high and the empty ones too low, which can close a gap.", "Without a U, r²SCAN can turn an insulating sulfide or selenide with moments into a metal, as r²SCAN did GaV₄S₈ in our tests, though most such metals had no gap in HSE06 either.", "r²SCAN can give a metal moments that are too large, or that the real one lacks, and can choose the wrong order."], "values": {"is_altermagnet": false, "largest_spin_moment_within_a_sphere_μB": 1.34}, "structure": {"cell": {"a": 17.445, "b": 3.916, "c": 8.094, "beta": 105.22}, "sites": [["Li", "2a", 0, 0, 0], ["Li", "4i", 0.3357, 0, 0.6694], ["Pa", "4i", 0.3381, 0, 0.181], ["Ti", "2c", 0, 0, 0.5], ["Se", "4i", 0.1641, 0, 0.086], ["Se", "4i", 0.1625, 0, 0.5627], ["Se", "4i", 0.4951, 0, 0.7324]], "relaxed_in": "r²SCAN", "starting_structure": "a calculated one from the Alexandria database"}, "ground_state": {"method": "r²SCAN", "program": "dft", "energy_above_hull_meV_per_atom": 18, "magnetic_order": "antiferromagnetic"}, "notes_on_the_results": {"notes": ["In the calculated order, spins are parallel out to 6.91 Å, and opposed in all of the Pa–Pa pairs at 6.95 Å and in all at 7.01 Å. The real crystal's pattern can be another.", "It isn't an altermagnet, since a translation takes one spin's atoms to the other's, which makes the two spins' bands the same at every k-point. None of the orders that were searched is one."]}}